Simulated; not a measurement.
{"formula": "CeMnIrSi2", "space_group": "I-4m2", "property": "orbital make-up of the electronic states", "method": {"name": "r²SCAN, with Löwdin's projections of the states", "program": "our DFT code", "known_error": "In our tests on 61 crystals, our DFT code and VASP agreed within 0.05 eV on a centre and 1 point on a share nine times in ten, but another choice of orbitals often changes a share by 10 to 60% of itself, and typically moves a centre by 0.1 eV, or by 0.3 for an early metal's d and 0.7 for a metal's p."}, "notes": ["Our DFT code projects the states on free atoms' orbitals, made orthogonal by Löwdin's method, and our own script averages over energy, so counts and shares are approximate.", "A shell's centre is the mean energy of the middle 80% of its filled states, over all its element's atoms, and its marks are the means around their 10% and 90% points. Its count includes its share of the bonds, so a formally empty shell has one too.", "Energies are from the Fermi level, and states are counted down to −12 eV, or −17 for Ce 5d and Si 3p. A shell may have gaps between its marks, so its centre is a mean and needn't be a level. Weight in a distant band can pull a mark far out, and the centre too.", "Densities of states are of both spins, and are converged to about 5%, except beside narrow peaks and in dips. Those at the Fermi level are averaged over about 0.1 eV, so beside a steep edge they take in its tail.", "The rest of the states lies in shells that aren't named, such as most elements' outer s, or in no orbital, as between the atoms. Most metals' empty p shells aren't projected on, so their neighbours' counts and shares take in part of that weight.", "The d shell of Ce is wide enough to take in part of the neighbours' states, so its weight in the filled states and at the Fermi level can be too high.", "These states are calculated without spin–orbit coupling, which would split Ce 4f and Ir 5d.", "The remaining notes are on the crystal's structure and ground state.", "r²SCAN leaves the 4f electron of trivalent Ce at the Fermi level, which can make an insulator a metal. A partly filled 4f shell has several states in r²SCAN, and a calculation can end in one that is up to 0.1 eV per atom above the lowest.", "r²SCAN can give a metal moments that are too large, or that the real one lacks, and can choose the wrong order."], "caution": "The crystal's structure or ground state is in some doubt; see the notes after the results.", "values": {"filled_shells": {"Ce 5d": {"electrons_per_atom": 2.5, "centre_eV": -2.92, "lower_mark_eV": -8.1, "upper_mark_eV": -0.6}, "Ce 4f": {"electrons_per_atom": 1.1, "centre_eV": -0.46, "lower_mark_eV": -2.5, "upper_mark_eV": 0.0}, "Mn 3d": {"electrons_per_atom": 5.6, "centre_eV": -3.01, "lower_mark_eV": -4.9, "upper_mark_eV": -1.1}, "Ir 5d": {"electrons_per_atom": 8.1, "centre_eV": -3.46, "lower_mark_eV": -5.6, "upper_mark_eV": -1.4}, "Si 3p": {"electrons_per_atom": 2.9, "centre_eV": -3.68, "lower_mark_eV": -6.4, "upper_mark_eV": -1.1}}, "states_at_the_fermi_level_per_eV_per_atom": 0.67, "mean_states_per_eV_per_atom_in_ranges_from_the_fermi_level": {"−1.5 to 0 eV": 0.65, "−0.3 to 0 eV": 0.73, "0 to 0.3 eV": 0.52, "0 to 1.5 eV": 1.84}, "shares_at_the_fermi_level_percent": {"Ce 4f": 55, "Ce 5d": 12, "Mn 3d": 10, "Ir 5d": 10, "Si 3p": 9, "the rest": 4}, "states_at_the_fermi_level_per_eV_per_atom_of_its_element": {"Ce 5d": 0.39, "Ce 4f": 1.83, "Mn 3d": 0.34, "Ir 5d": 0.33, "Si 3p": 0.15}}, "structure": {"cell": {"a": 4.043, "c": 10.429}, "sites": [["Ce", "2a", 0, 0, 0], ["Mn", "2c", 0, 0.5, 0.25], ["Ir", "2d", 0, 0.5, 0.75], ["Si", "4e", 0, 0, 0.382]], "relaxed_in": "r²SCAN", "starting_structure": "a calculated one from the Alexandria database"}, "ground_state": {"method": "r²SCAN", "program": "our DFT code", "energy_above_hull_meV_per_atom": 0, "magnetic_order": "antiferromagnetic"}, "notes_on_the_results": {"notes": ["Within 1.5 eV of the Fermi level the density of states, per eV and atom and averaged over about 0.1 eV, is highest (4.59) at +1.40 eV. Within 1.5 eV of the Fermi level it is lowest (0.34) at −0.45 eV.", "The remaining notes are on the crystal's structure and ground state.", "In its magnetic order, a distortion strains the crystal by up to 0.2%, which is averaged out in the structure that is given."]}, "run_times": {"this_property": ["Our DFT code, r²SCAN single point with density of states (10 atoms, 500 k-points, 2,601-point k-mesh for the density of states, spin-polarised): 4.2 min on 16 vCPUs (Intel Xeon)."]}}